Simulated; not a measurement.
{"formula": "MgNi2O4", "space_group": "I4_1/amd", "property": "surface energy and work function", "of": {"face": "(1 1 0)", "terminations": ["half a plane of Mg, with 2 O at 0.89 Å beneath it as cut", "half a plane of Mg, with 2 O at 0.89 Å beneath it as cut"]}, "method": {"name": "r²SCAN on a slab", "program": "dft", "known_error": "In our r²SCAN tests on four faces of Fe and Ni, work functions were 0.25 to 1.0 eV too low, and Fe's mean surface energy matched measurement; other magnets' are untested."}, "notes": ["The slab was started in the crystal's magnetic order, and no other was tried at the face.", "The surface stress is rough: in our test on one face of a metal, it went from 0.8 to 1.9 N/m with the mesh and the thickness.", "The moments are sizes, for each element's outermost atoms, however deep those lie. Each is within a sphere whose radius is about 0.4 of its atom's shortest bond, so a change in that bond at the face changes the value by that alone.", "The cut leaves half of one plane on each side, and a face that ends in a whole plane can have very different values.", "The cut breaks 11.4 Ni–O (1.89 Å) and 5.7 Mg–O (1.96 Å) bonds per nm², for the two new faces together.", "The slab's two sides end in the same planes, but their atoms may lie differently, so its energy and stress are their means, and any pair of numbers has one for each.", "The slab's atoms weren't shaken in DFT, so any distortion that orders the orbitals at the face may have been missed. In our tests with a U on six faces whose ions have a choice of orbitals, shaking lowered two surface energies, by 12 and 23%.", "The slab is bare and stoichiometric. A learned potential (PET-OMat) chose its cut and starting positions, from which r²SCAN relaxed it, with its middle held. A reconstruction may have been missed, and no other thickness was tried.", "The remaining notes are on the crystal's structure and ground state.", "Without a U, r²SCAN can turn an insulating oxide or halide with moments into a metal.", "r²SCAN can give a metal moments that are too large, or that the real one lacks, and can choose the wrong order."], "caution": "Some of these results are doubtful; see the notes after them.", "values": {"mean_surface_energy_J_per_m2": 1.29, "work_function_eV": [5.08, 5.1], "mean_tensile_surface_stress_averaged_over_directions_N_per_m": 3.1, "outer_atoms_move_out_from_slab_middle_A": [{"Mg": -0.84}, {"Mg": -0.82}], "moment_within_spheres_of_topmost_atoms_μB": [{"Ni": {"least": 0.78, "greatest": 1.53}}, {"Ni": {"least": 0.82, "greatest": 1.53}}], "their_moment_within_spheres_in_the_crystal_μB": [{"Ni": 0.85}, {"Ni": 0.85}]}, "structure": {"origin_choice": 2, "cell": {"a": 5.603, "c": 8.824}, "sites": [["Mg", "4a", 0, 0.75, 0.125], ["Ni", "8d", 0, 0, 0.5], ["O", "16h", 0, 0.0253, 0.2621]], "relaxed_in": "r²SCAN", "starting_structure": "a calculated one from the Materials Project", "slab": {"atoms": 84, "thickness_A": 11.9, "surface_cell": {"a": 5.93, "b": 11.86, "gamma": 83.8}}}, "ground_state": {"method": "r²SCAN", "program": "dft", "energy_above_hull_meV_per_atom": 29, "magnetic_order": "ferromagnetic"}, "notes_on_the_results": {"notes": ["Relaxing forms new Mg–O bonds of 2.00 Å in place of severed ones.", "It moves Mg atoms by up to 1.2 Å, so the values are of a face that has rearranged, and may no longer end as it was cut.", "The slab has a gap of 0.17 eV, at whose middle the Fermi level is taken.", "In r²SCAN+U (U = 2.4 eV on Ni) the crystal has a gap of 0.24 eV. Here it's relaxed and cut without the U, which our slabs keep only for closed shells, or for magnets with a clear gap. The slab's d or f electrons may still have settled in other orbitals than the crystal's, which isn't checked directly.", "Another cut of this face gives 1.24 J/m², as the mean of its two sides.", "The remaining notes are on the crystal's structure and ground state.", "The crystal lies 29 meV per atom above another structure of this formula, one from our own calculations in space group Imma.", "The gap depends on the magnetic order: on the k-points of the final runs in r²SCAN, an order with opposed spins at +4.6 meV per Ni has a gap of about 0.6 eV, where the given order has none."]}, "run_times": {"this_property": ["The learned potential PET-OMat, first guess at the structure, which DFT may not use (14 atoms): 11 s on 4 vCPUs (Intel Xeon).", "The learned potential PET-OMat, screening and relaxations of candidate slabs, 3 runs (at most 96 atoms): from 4.1 min (1 face) to 8.5 min (13 faces) on 16 vCPUs (AMD EPYC), summing to 17 min.", "r²SCAN relaxation in a fixed cell (84 atoms, 25 k-points, spin-polarised, cell with vacuum, 4 steps): 2.9 min on 16 vCPUs (AMD EPYC).", "r²SCAN single point (84 atoms, 49 k-points, spin-polarised, cell with vacuum): 9 s on one H100 GPU.", "r²SCAN single point (28 atoms, 735 k-points, spin-polarised): 60 s on 16 vCPUs (AMD EPYC).", "r²SCAN single point with band energies (84 atoms, 49 k-points, bands at 16 k-points, spin-polarised, cell with vacuum): 5.5 min on 16 vCPUs (AMD EPYC).", "r²SCAN relaxation in a fixed cell, 4 runs (spin-polarised, cell with vacuum): from 3.0 min (84 atoms, 28 k-points, 7 steps) to 12 min (42 atoms, 49 k-points, 12 steps) on 16 vCPUs, summing to 29 min.", "r²SCAN single point, 8 runs (spin-polarised): from 52 s (14 atoms, 1,700 k-points) to 7.3 min (42 atoms, 100 k-points, cell with vacuum) on 16 vCPUs, summing to 32 min.", "r²SCAN single point with band energies, 2 runs (spin-polarised, cell with vacuum): 5.0 min (42 atoms, 100 k-points, bands at 38 k-points) and 17 min (84 atoms, 50 k-points, bands at 22 k-points) on 16 vCPUs.", "Together these used 29 vCPU-hours and 9 s of an H100.", "These runs were for 5 cuts of its faces together."]}}